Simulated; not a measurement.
{"formula": "Cs2NpSe2Br2", "space_group": "I4/mmm", "property": "band gap", "method": {"name": "HSE06, without phonons or spin–orbit coupling", "program": "dft", "known_error": "We have no test on such magnets, and in our tests on four magnetic dioxides of actinides HSE06 missed the measured gap by 0.3 eV on average."}, "notes": ["Whether the gap is direct is judged in the zone of the magnetic cell, which is 4 times as large as the crystal's primitive cell and folds its bands.", "Spin–orbit coupling, which is left out, splits a partly filled f shell, and may change this gap markedly.", "The remaining notes are on the crystal's structure and ground state.", "A partly filled 5f shell has several states in r²SCAN, and a calculation can end in one that is up to 0.1 eV per atom above the lowest, with another gap and another ranking of the magnetic orders.", "The ground state's moments on neptunium are the spins alone, without the orbital moments that spin–orbit coupling brings. The real moments on neptunium, and their order, may be quite different, or they may vanish.", "r²SCAN puts the filled 5f levels of neptunium too high and the empty ones too low, so the real gap may be much wider than r²SCAN's.", "r²SCAN+rVV10 can choose the wrong magnetic order, or give one to a crystal that really has none."], "caution": "The crystal's structure or ground state is in some doubt; see the notes after the results.", "values": {"band_gap_eV": 1.22, "gap_type": "indirect, but nearly direct", "least_direct_gap_eV": 1.24, "band_gap_with_spin_orbit_eV": null}, "structure": {"cell": {"a": 5.493, "c": 18.04}, "sites": [["Cs", "4e", 0, 0, 0.3605], ["Np", "2a", 0, 0, 0], ["Se", "4c", 0, 0.5, 0], ["Br", "4e", 0, 0, 0.1601]], "relaxed_in": "r²SCAN+rVV10", "starting_structure": "a calculated one from the Alexandria database"}, "ground_state": {"method": "r²SCAN+rVV10", "program": "dft", "energy_above_hull_meV_per_atom": 76, "band_gap_eV": 0.63, "band_gap_with_spin_orbit_eV": 0.6, "magnetic_order": "antiferromagnetic"}, "notes_on_the_results": {"notes": ["HSE06 with spin–orbit coupling isn't set up here for magnets. The change that the coupling makes in r²SCAN+rVV10 would leave a gap of 1.19 eV, but what it does to this partly filled shell there needn't hold in HSE06.", "The remaining notes are on the crystal's structure and ground state.", "The ground state's band edges weren't searched for again with spin–orbit coupling, so its gap with that may be too wide."]}, "run_times": {"this_property": ["HSE06 single point with band energies, with its SCF unconverged, 2 runs (28 atoms, 4 k-points, bands at 7 k-points, spin-polarised): 3.6 to 4.5 min each on 32 vCPUs (Intel Xeon).", "PBEsol+U single point, with its SCF unconverged, 2 runs (28 atoms, 4 k-points, spin-polarised): 4.1 to 5.5 min each on 4 vCPUs (Intel Xeon).", "PBEsol+U single point (28 atoms, 4 k-points, spin-polarised): 1.9 min on 16 vCPUs (AMD EPYC).", "PBEsol+U single point (28 atoms, 4 k-points, spin-polarised): 76 s on 4 vCPUs (Intel Xeon).", "PBEsol+U search for the lowest filling of the orbitals (28 atoms, 4 k-points, spin-polarised, light settings): 17 min on 4 vCPUs (Intel Xeon).", "HSE06 single point with band energies (28 atoms, 4 k-points, bands at 7 k-points, spin-polarised): 30 min on 32 vCPUs (Intel Xeon).", "Together these used 23 vCPU-hours."]}}